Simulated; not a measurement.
{"formula": "GaAs", "space_group": "F-43m", "property": "point defect", "of": {"defect": "interstitial Li"}, "method": {"name": "HSE06 supercell at one k-point, with the atoms relaxed from where r²SCAN left them after a search in PBEsol, and corrected for its size, with r²SCAN's changes of energy in a larger supercell of 128 atoms", "program": "VASP 6.6.1, with our DFT code for the band gap and the permittivities, and pydefect 0.10.1 for the correction", "known_error": "This sort of defect wasn't checked systematically, but donors' levels deeper than 0.1 eV were 0.3 eV from measured ones on average, and anion vacancies' 0.5 eV; those tests had no larger supercell and no relaxation in the hybrid. This method failed a later check on impurities of many sorts, though it would have passed without the cases in Ge. It missed 11 of 52 measured levels, and we allowed at most a fifth. With each missed one put at a band edge, it was off by 17% of the gap on average, and a guess of mid-gap by 24%. That leaves out 54 more, which it hadn't settled or hadn't been run for. Of the 33 in hosts other than Ge it missed 2, and was off by 9%, against that guess's 24%."}, "notes": ["Charges from +1 to −1 were calculated, in a supercell of 54 atoms whose images lie 12.0 Å apart. There, at one mean-value k-point, away from Γ, VASP relaxed eight defect structures with PBEsol, and then, with r²SCAN, the best at each charge that the defect held. A relaxation stops, often at its first step in the second functional, once it is predicted to gain under 4 meV more in the first or 8 meV in the second, and that gain is counted. One that runs out of steps may have up to 50 meV left. The size correction (after Kumagai and Oba) uses a static permittivity of 13.6.", "Only its likeliest places were calculated, so a lower one may have been missed. Only the nearest neighbours are listed, so longer bonds may be left out.", "A shallow level's depth isn't the hybrid's own, since the model takes its mass and permittivity from the study in r²SCAN."], "values": {"host_band_gap_eV": 1.35, "stable_charges": [1, 0], "transition_levels": [{"charges": "+1/0", "above_valence_band_eV": 1.35, "below_conduction_band_eV": 0.0, "kind": "shallow donor"}]}, "structure": {"cell": {"a": 5.666}, "sites": [["Ga", "4a", 0, 0, 0], ["As", "4c", 0.25, 0.25, 0.25]], "relaxed_in": "r²SCAN", "starting_structure": "a measured one from the Crystallography Open Database"}, "ground_state": {"method": "r²SCAN", "program": "our DFT code", "energy_above_hull_meV_per_atom": 0, "magnetic_order": "none"}, "notes_on_the_results": {"notes": ["VASP then relaxed the perfect cell and three of the defect's structures in HSE06, on the same lattice. The perfect cell's atoms hardly moved. The valence-band top is the perfect cell's highest level, moved by r²SCAN's step from its k-point to the true top, and the gap of 1.4 eV is HSE06's by our DFT code.", "With r²SCAN, VASP also relaxed the states that are stable or nearly so in a larger supercell, of 128 atoms whose images lie 16.0 Å apart, and corrected them likewise. That changed their energies by −0.01 eV at +1. HSE06 wasn't run in that cell, and its energies at those charges are given the same changes.", "As the Fermi level rises through the gap, the defect's charge goes from +1 to 0. (+1/0) is shallow: no deeper state of its electron was found, and a hydrogen-like model with a calculated band mass of 0.072 free-electron masses binds it by under 0.01 eV. No negative state was found to be stable in the gap.", "Counting from the valence-band top, the study from r²SCAN's energies, in the same gap, has (+1/0) shallow, under 0.01 eV from the conduction-band bottom by a hydrogen-like model.", "At a charge of +1, it has 4 As at 2.46 to 2.54 Å and 6 Ga at 2.83 to 2.93 Å.", "The defect's own relaxation in HSE06 gained 0.00 eV at +1, 0.01 eV at 0 and 0.01 eV at −1.", "The functionals r²SCAN, HSE06 and DD-RSH-CAM agree that this defect can turn positive (a donor level), and that it is stable at a charge of +1 and 0. A level counts here however deep it is, and needn't dope the crystal. The one level that can be compared is (+1/0): r²SCAN, HSE06 and DD-RSH-CAM make it shallow by the same hydrogen-like model, and differ by under 1% of the gap. These results aren't independent: each hybrid starts from r²SCAN's structures and spins and tries no other charge, and r²SCAN takes HSE06's band edges.", "Across a series of dopants between the atoms in this crystal, r²SCAN, HSE06 and DD-RSH-CAM mostly agree on the trend of the levels that all three give as values. Among 16 dopants, 66 pairs of those levels have the same charges and lie at least 5% of the gap apart in some functional, and all three put 65 of these pairs in the same order. That leaves out any level that one of them doesn't settle, on which they may agree less. On whether a dopant can turn positive, negative, both or neither anywhere in the gap, they agree for 18 of the 18 whose stable charges all three give.", "The remaining notes are on the crystal's structure and ground state.", "At its size, the gap in r²SCAN is typically 20 to 40% too narrow, by our tests, and can be under half the real one."]}, "run_times": {"this_property": ["Our DFT code, r²SCAN single point (2 atoms, 6×6×6 k-mesh): 3 s on 4 vCPUs (AMD EPYC).", "Our DFT code, HSE06 single point with band energies (2 atoms, 7×7×7 k-mesh, bands at 1 k-point): 8 s on 16 vCPUs (AMD EPYC).", "Our DFT code, r²SCAN single point with band energies (2 atoms, 7×7×7 k-mesh, bands at 4 k-points): 4 s on 4 vCPUs (AMD EPYC).", "Our DFT code, r²SCAN DFPT Γ-point phonons, permittivity and Born charges with their ground state (2 atoms, 8×8×8 k-mesh, further k-points of its own for the field's response): 16 s on 4 vCPUs (Intel Xeon).", "pydefect, finite-size charge corrections, 13 runs: 2 to 4 s each on 4 vCPUs, summing to 35 s.", "Its runs, timed or not, include those on the perfect crystal, and the semilocal search for the defect's structures."]}}